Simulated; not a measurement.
{"formula": "Zn5TeSe4", "space_group": "I-4m2", "property": "point defect", "of": {"defect": "Zn vacancy", "site": ["Zn", "4e", 0, 0, 0.1937]}, "method": {"name": "r²SCAN supercell at one k-point, searched from several starting structures in PBEsol, corrected for its size, and set against HSE06's band edges", "program": "VASP 6.6.1, with our DFT code for the band edges and the permittivity, and pydefect 0.10.1 for the correction", "known_error": "This sort of defect wasn't checked systematically, but donors' levels deeper than 0.1 eV were 0.4 eV from measured ones on average, and anion vacancies' 0.6 eV, and localised holes were up to 0.8 eV too deep; formation energies were 0.5 eV off for Schottky and Frenkel pairs, nearly all in halides, and a like calculation of neutral oxygen vacancies was 0.8 eV off."}, "notes": ["At a charge of 0 or above, the vacancy's holes can bond the anions around it in many ways. So further starting structures brought those anions together, or moved one towards the empty site. The most promising new structures, if any, were also relaxed in r²SCAN, and count where it finds them clearly lower. A still lower one isn't ruled out.", "Only the nearest neighbours are listed, so longer bonds may be left out.", "The remaining notes are on the crystal's structure and ground state.", "The gap in r²SCAN is typically 20 to 30% too narrow, by our tests.", "With spin–orbit coupling a gap in r²SCAN is usually too narrow, so it needn't be nearer the real one than the gap without."], "caution": "Some of these results are doubtful; see the notes after them.", "values": {"host_band_gap_eV": 2.07, "stable_charges": [0, -1, -2], "further_charges_may_be_stable": true, "transition_levels": [{"charges": "0/-1", "above_valence_band_eV": null, "below_conduction_band_eV": null}, {"charges": "-1/-2", "above_valence_band_eV": 1.19, "below_conduction_band_eV": 0.88}], "formation_energy_with_fermi_level_at_valence_band_top_eV": {"+2": 1.88, "0": null, "-1": 1.94, "-2": 3.13}, "formation_energy_with_fermi_level_in_mid_gap_eV": 0.91, "growth_for_these_energies": {"favours_the_defect": "most", "chemical_potentials_from_elements_at_0_K_eV": {"Zn": -1.14}, "in_equilibrium_with": ["the phases into which the crystal would decompose, in its place", "elemental Te", "solid ZnTe from the Materials Project"]}, "opposite_growth": {"chemical_potentials_from_elements_at_0_K_eV": {"Zn": 0.0}, "in_equilibrium_with": ["the phases into which the crystal would decompose, in its place", "elemental Zn"], "adds_to_formation_energy_eV": 1.14}, "unpaired_electrons": {"-1": 1, "-2": 0}, "capture_of_a_carrier": {"charge_before": -1, "captures": "electron", "zero_phonon_line_eV": 0.88, "relaxation_energy_eV": 0.24, "mean_phonon_energy_meV": 21, "huang_rhys_factor": 11.3, "classical_barrier_to_nonradiative_capture_eV": 0.42, "emission_peak_if_radiative_eV": 0.64, "emission_width_at_300_K_eV": 0.27}}, "structure": {"cell": {"a": 4.078, "c": 28.681}, "sites": [["Zn", "2a", 0, 0, 0], ["Zn", "4e", 0, 0, 0.1937], ["Zn", "4e", 0, 0, 0.4033], ["Te", "2c", 0, 0.5, 0.25], ["Se", "4f", 0, 0.5, 0.0483], ["Se", "4f", 0, 0.5, 0.6451]], "relaxed_in": "r²SCAN", "starting_structure": "a calculated one from the Materials Project"}, "ground_state": {"method": "r²SCAN", "program": "our DFT code", "energy_above_hull_meV_per_atom": 15, "magnetic_order": "none"}, "notes_on_the_results": {"notes": ["Charges from +4 to −2 were calculated, in a supercell of 90 atoms whose images lie 12.2 Å apart. There, at one mean-value k-point, away from Γ, VASP relaxed 32 defect structures with PBEsol, and then, with r²SCAN, the best at each charge that the defect held. A relaxation stops, often at its first step in the second functional, once it is predicted to gain under 4 meV more in the first or 8 meV in the second, and that gain is counted. One that runs out of steps may have up to 50 meV left. The size correction (after Kumagai and Oba) uses a static permittivity of 9.7 to 9.8 by axis. Of three sites it is on the one that is lowest at a charge of −2, by 0.15 and 0.17 eV in PBEsol. Its other charges were started only there, and on another site its levels may differ.", "Aligned by the mean electrostatic potential, HSE06's valence-band top lies 0.29 eV below r²SCAN's, and its conduction-band bottom 0.21 eV above r²SCAN's, whose gap is 1.57 eV with the supercell's settings. These values leave out spin–orbit coupling, which narrows the ground state's gap by 0.21 eV. Unless it is said below, a deep level stays put while those edges move, so its depth changes by that edge's shift.", "The level (0/−1) isn't given: a further hole may well be held like the one before it, but this method can't show how deeply. At the level (−1/−2) the hole is localised on and around one Te (one with 3 Zn neighbours), though it is at the point of spreading. Its energy is taken from the orbital that it empties, in the distorted cell with that orbital filled, since r²SCAN would spread it out, and moves with the valence-band top from r²SCAN to HSE06. It isn't known whether the defect can turn positive.", "At a charge of −2, its 2 nearest Se (at first 2.47 Å away) move about 0.1 Å inwards, and its 2 nearest Te (at first 2.60 Å away) move about 0.2 Å inwards. At a charge of −1 the defect has the localised hole. 33% of its orbital is on one Te, with 41% in all on two more Te nearby. The first Te's 3 bonds to Zn, of 2.55 Å, lengthen by between 0.05 and 0.11 Å.", "At a charge of +2 it or the atoms near it can rearrange, but the best such structure that was found misses being stable by 0.02 eV where it comes nearest: one Te atom nearby moves 3.0 Å, into the empty site, and then has 2 Se at 2.73 Å and 1 Te at 2.88 Å.", "These energies put the crystal 15 meV per atom above its competing phases of other formulas, which is within the functional's error, so it is taken as level with them, which narrows the chemical potentials' range or fixes them.", "At a charge of −1 the defect can capture an electron from the conduction-band bottom, which frees 0.88 eV. The atoms then move, by 2.5 amu^½ Å in mass-weighted distance, and give 0.24 eV to phonons, so the emission peaks at 0.64 eV. Of that relaxation, 0.07 eV is the correction for the cell's size, mostly for the ions' polarisation beyond it. The motion and its forces are only those within the cell. By the forces that set off that motion, the phonons' mean energy is 21 meV, and so the Huang–Rhys factor is 11. That makes the band 0.17 eV wide at half its height in the cold, and 0.27 eV at 300 K. The two states' parabolas cross 0.42 eV up, which is the classical barrier to capture without light. Any error in HSE06's gap passes into these energies. Stiff modes rule the phonons' mean energy, so the Huang–Rhys factor is a lower bound. In our tests in GaN, this method's emission peaks were 0.15 to 0.9 eV too low.", "These further numbers aren't settled. A state at a charge of 0 isn't counted, since this method can't put a further, loosely held hole on the same footing as the trapped first one. If it is counted, then by r²SCAN's own states, at +4, +3, +2, +1, 0, −1 and −2, without the trapped one, (0/−1) lies 0.73 eV above the valence-band top. A carrier in a wide orbital is counted from its band edge there, and moves with it from r²SCAN to HSE06. The energy of so spread a hole depends on the cell. At its one k-point, the perfect crystal's highest filled level lies 0.17 eV below the valence-band top.", "These numbers aren't settled, and are only for information. With the Fermi level at the valence-band top, the formation energy came out at 1.85 eV or less at a charge of 0. A bound isn't a run's energy, but that of the next charge with a weakly bound carrier added.", "With the Fermi level at the valence-band top, the formation energy is 2.01 eV at a charge of +3. By these runs that charge is never stable, and in a larger cell the defect may not keep it.", "With the Fermi level less than 0.50 eV below the conduction-band bottom its energy is below zero, so it would form until it had pushed the Fermi level back."]}, "run_times": {"this_property": ["Our DFT code, r²SCAN single point (10 atoms, 49 k-points): 7 s on 4 vCPUs (Intel Xeon 6975P-C).", "Our DFT code, HSE06 single point (10 atoms, 49 k-points): 40 s on 16 vCPUs (Intel Xeon).", "Our DFT code, r²SCAN single point with band energies (10 atoms, 81 k-points, bands at 4 k-points): 9 s on 4 vCPUs (Intel Xeon 6975P-C).", "Our DFT code, r²SCAN DFPT Γ-point phonons, permittivity and Born charges with their ground state (10 atoms, 81 k-points, 392-point k-mesh for the density and further k-points of its own for the field's response): 68 s on 16 vCPUs (AMD EPYC).", "pydefect, finite-size charge corrections, 36 runs: 1 to 5 s each on 4 vCPUs, summing to 91 s.", "Its runs, timed or not, include those on the perfect crystal, and any on an element, but not those behind its hull of competing phases."]}}